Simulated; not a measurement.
{"formula": "SrPdPtSi2", "space_group": "I-4m2", "property": "core-level binding energy in X-ray photoemission", "of": {"line": "Si 2p3/2"}, "method": {"name": "HSE06 without the valence electrons' spin–orbit coupling, with a core electron lifted to the Fermi level on one atom in a supercell of 40 atoms, and the valence electrons relaxed (ΔSCF)", "program": "dft", "known_error": "In our tests without moments, this calculation in HSE06 missed 25 measured lines of B to Ti by 0.45 eV on average, mostly on the low side."}, "notes": ["The energies are the calculation's own, with no measured line to set their scale. In the supercell, the DFT code's search for a lower state of the electrons was off. Satellites, vibrations and surfaces are left out."], "values": {"binding_energy_from_the_fermi_level_eV": 99.23, "counted_from": "the Fermi level"}, "structure": {"cell": {"a": 4.296, "c": 10.033}, "sites": [["Sr", "2a", 0, 0, 0], ["Pd", "2c", 0, 0.5, 0.25], ["Pt", "2d", 0, 0.5, 0.75], ["Si", "4e", 0, 0, 0.3713]], "relaxed_in": "r²SCAN", "starting_structure": "a calculated one from the Alexandria database"}, "ground_state": {"method": "r²SCAN", "program": "dft", "energy_above_hull_meV_per_atom": 29, "magnetic_order": "none"}, "notes_on_the_results": {"notes": ["The same calculation in plain r²SCAN gives 100.89 eV. Part of that difference is the core's own, and alike in all of the element's crystals."]}, "run_times": {"this_property": ["HSE06 single point (5 atoms, 256 k-points): 28 s on 16 vCPUs (Intel Xeon).", "HSE06 ΔSCF core-level binding energy from a ground state and a spin-polarised core-hole run (40 atoms, 32 k-points): 29 min on 32 vCPUs (Intel Xeon).", "r²SCAN single point (5 atoms, 256 k-points): 9 s on 4 vCPUs (Intel Xeon).", "r²SCAN ΔSCF core-level binding energy from a ground state and a spin-polarised core-hole run (40 atoms, 32 k-points): 80 s on 16 vCPUs (AMD EPYC).", "Together these used 16 vCPU-hours."]}}